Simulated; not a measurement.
{"series": "CHCHCHCHCH* → CHCHCH* + C2H2*, on the clean faces of conductors", "what_changes": "the face", "about": "These values are gathered from the members' own records, and the series may have further members that aren't given here. A pair of members is compared in the methods that have both. The methods disagree on it if two put it in opposite orders, each by more than any stated margin, and it's otherwise too close to tell if one is within that margin. Signs are counted likewise. A percentage is null where the mean size is within the margin. Agreement between methods doesn't show that they're right.", "quantities": [{"quantity": "the reaction's energy, in eV", "methods_and_checks": ["Plane-wave PAW DFT. rev-vdW-DF2 made the structures and vibrations, from starts that learned potentials proposed, and r²SCAN+rVV10, optB88-vdW and RPBE are single points on those structures. optB88-vdW is close kin to rev-vdW-DF2, so their agreement shows little, and RPBE has no dispersion, so it binds large fragments too weakly. A star marks what is adsorbed. Each fragment is alone in its cell on a clean face, where a film that grows is crowded and rough. Energies are electronic, with no zero-point energy unless they say so. Against 9 binding energies of H, O and small molecules on Ru, Rh and Ir, derived from measurements, the mean absolute error was 0.33 eV (29% of the mean size) in rev-vdW-DF2, 0.49 (43%) in r²SCAN+rVV10, 0.33 (29%) in optB88-vdW and 0.29 (25%) in RPBE. In rev-vdW-DF2, all of them were too strong. RPBE's error is mostly that of NH₃ and two alkanes, which it binds too weakly or not at all. In rev-vdW-DF2, 7 differences between them of over 0.2 eV (0.61 on average) were 25% off, and 100% had the right sign. So rev-vdW-DF2 missed our pass mark (0.2 eV and 25%, with differences under 50% off and 85% right in sign). Trends between faces are barely tested. No measured case had a halogen, a precursor or a large ligand, or was on Mo or a compound."], "members": [{"member": "CoSi₂(110)", "rev-vdW-DF2": -0.95, "r²SCAN+rVV10": -1.28, "optB88-vdW": -0.9, "RPBE": -0.88}, {"member": "CoSi₂(111)", "rev-vdW-DF2": -0.11, "r²SCAN+rVV10": -0.22, "optB88-vdW": -0.11, "RPBE": -0.15}, {"member": "Cu(111)", "rev-vdW-DF2": 0.82, "r²SCAN+rVV10": 0.67, "optB88-vdW": 0.86, "RPBE": 0.81}, {"member": "MnP-type RhSi(011)", "rev-vdW-DF2": -0.05, "r²SCAN+rVV10": -0.1, "optB88-vdW": -0.14, "RPBE": -0.36}, {"member": "NiAl(100)", "rev-vdW-DF2": -0.72, "r²SCAN+rVV10": -0.75, "optB88-vdW": -0.82, "RPBE": -0.8}, {"member": "NiSi(111)", "rev-vdW-DF2": -0.59, "r²SCAN+rVV10": -0.75, "optB88-vdW": -0.62, "RPBE": -0.76}, {"member": "RhAl(110)", "rev-vdW-DF2": 0.03, "r²SCAN+rVV10": -0.12, "optB88-vdW": 0.08, "RPBE": -0.06}], "agreement": {"margin": 0.05, "all methods but RPBE": {"on_each_member's_sign": {"agree": 5, "disagree": 1, "too_close_to_tell": 1}, "on_each_pair's_order": {"agree": 18, "disagree": 0, "too_close_to_tell": 3}}, "all methods": {"on_each_member's_sign": {"agree": 5, "disagree": 1, "too_close_to_tell": 1}, "on_each_pair's_order": {"agree": 18, "disagree": 1, "too_close_to_tell": 2}}, "r²SCAN+rVV10 against rev-vdW-DF2": {"on_each_member's_sign": {"agree": 5, "disagree": 0, "too_close_to_tell": 2}, "on_each_pair's_order": {"agree": 19, "disagree": 0, "too_close_to_tell": 2}, "mean_difference": -0.14, "mean_absolute_difference_as_percent_of_the_mean_size": 30.0, "mean_absolute_difference_in_changes_between_members_as_percent_of_their_mean_size": 15.8}, "optB88-vdW against rev-vdW-DF2": {"on_each_member's_sign": {"agree": 5, "disagree": 0, "too_close_to_tell": 2}, "on_each_pair's_order": {"agree": 20, "disagree": 0, "too_close_to_tell": 1}, "mean_difference": -0.0114, "mean_absolute_difference_as_percent_of_the_mean_size": 11.0, "mean_absolute_difference_in_changes_between_members_as_percent_of_their_mean_size": 10.9}, "RPBE against rev-vdW-DF2": {"on_each_member's_sign": {"agree": 5, "disagree": 0, "too_close_to_tell": 2}, "on_each_pair's_order": {"agree": 19, "disagree": 1, "too_close_to_tell": 1}, "mean_difference": -0.09, "mean_absolute_difference_as_percent_of_the_mean_size": 23.5, "mean_absolute_difference_in_changes_between_members_as_percent_of_their_mean_size": 20.5}}}, {"quantity": "the barrier, as the rise from the reactants to the highest of them, the top and the products, in eV", "methods_and_checks": ["Plane-wave PAW DFT. rev-vdW-DF2 made the structures and vibrations, from starts that learned potentials proposed, and r²SCAN+rVV10, optB88-vdW and RPBE are single points on those structures. optB88-vdW is close kin to rev-vdW-DF2, so their agreement shows little, and RPBE has no dispersion, so it binds large fragments too weakly. A star marks what is adsorbed. Each fragment is alone in its cell on a clean face, where a film that grows is crowded and rough. Energies are electronic, with no zero-point energy unless they say so. Against 15 barriers of small molecules on Ru, Rh, Ir and NiAl, derived from measurements (three are those of functionals that match molecular beams, one of them RPBE), the mean absolute error was 0.41 eV (46% of the mean size) in rev-vdW-DF2, 0.50 (55%) in r²SCAN+rVV10, 0.35 (39%) in optB88-vdW and 0.16 (18%) in RPBE. On average rev-vdW-DF2 put the 7 from the gas 0.56 eV (77%) too low, the 5 splittings on the surface 0.29 eV (31%) too low and the 3 recombinations 0.28 eV (22%) too high. In rev-vdW-DF2, 29 differences between them of over 0.2 eV (0.87 on average) were 58% off, and 86% had the right sign. So rev-vdW-DF2 missed our pass mark (0.2 eV and 25%, with differences under 50% off and 85% right in sign). RPBE met it. Trends between faces are barely tested. No measured case had a halogen, a precursor or a large ligand, or was on Mo or a silicide."], "members": [{"member": "CoSi₂(110)", "rev-vdW-DF2": 0.89, "r²SCAN+rVV10": 0.75, "optB88-vdW": 0.95, "RPBE": 0.97}, {"member": "CoSi₂(111)", "rev-vdW-DF2": 0.93, "r²SCAN+rVV10": 0.85, "optB88-vdW": 0.94, "RPBE": 0.91}, {"member": "Cu(111)", "rev-vdW-DF2": 1.37, "r²SCAN+rVV10": 1.36, "optB88-vdW": 1.39, "RPBE": 1.41}, {"member": "MnP-type RhSi(011)", "rev-vdW-DF2": 1.25, "r²SCAN+rVV10": 1.38, "optB88-vdW": 1.17, "RPBE": 1.08}, {"member": "NiAl(100)", "rev-vdW-DF2": 0.74, "r²SCAN+rVV10": 0.75, "optB88-vdW": 0.66, "RPBE": 0.7}, {"member": "NiSi(111)", "rev-vdW-DF2": 0.89, "r²SCAN+rVV10": 0.92, "optB88-vdW": 0.87, "RPBE": 0.91}, {"member": "RhAl(110)", "rev-vdW-DF2": 0.97, "r²SCAN+rVV10": 0.95, "optB88-vdW": 1.02, "RPBE": 0.93}], "agreement": {"margin": 0.05, "all methods but RPBE": {"on_each_member's_sign": {"agree": 7, "disagree": 0}, "on_each_pair's_order": {"agree": 14, "disagree": 2, "too_close_to_tell": 5}}, "all methods": {"on_each_member's_sign": {"agree": 7, "disagree": 0}, "on_each_pair's_order": {"agree": 13, "disagree": 3, "too_close_to_tell": 5}}, "r²SCAN+rVV10 against rev-vdW-DF2": {"on_each_member's_sign": {"agree": 7, "disagree": 0}, "on_each_pair's_order": {"agree": 14, "disagree": 0, "too_close_to_tell": 7}, "mean_difference": -0.0114, "mean_absolute_difference_as_percent_of_the_mean_size": 6.0, "mean_absolute_difference_in_changes_between_members_as_percent_of_their_mean_size": 39.4}, "optB88-vdW against rev-vdW-DF2": {"on_each_member's_sign": {"agree": 7, "disagree": 0}, "on_each_pair's_order": {"agree": 17, "disagree": 0, "too_close_to_tell": 4}, "mean_difference": -0.00571, "mean_absolute_difference_as_percent_of_the_mean_size": 4.5, "mean_absolute_difference_in_changes_between_members_as_percent_of_their_mean_size": 26.8}, "RPBE against rev-vdW-DF2": {"on_each_member's_sign": {"agree": 7, "disagree": 0}, "on_each_pair's_order": {"agree": 15, "disagree": 0, "too_close_to_tell": 6}, "mean_difference": -0.0186, "mean_absolute_difference_as_percent_of_the_mean_size": 5.8, "mean_absolute_difference_in_changes_between_members_as_percent_of_their_mean_size": 36.1}}}]}